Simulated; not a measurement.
{"formula": "YNi6Ge4", "space_group": "P-6m2", "property": "electron–phonon coupling and superconductivity", "method": {"name": "Harmonic phonons and their coupling to the electrons by linear response in r²SCAN, without spin–orbit coupling, and then the isotropic Eliashberg equations, with an assumed μ* of 0.13, the conventional value (arXiv:cond-mat/9604124), which we take at the phonons' root mean square energy", "program": "dft", "known_error": "In our tests on 39 superconductors it gave 0.3 to 5.5 times the measured transition temperature, and typically 1.3 times, on 20 its λ was typically 1.5 times the value inferred from experiment, and a few metals that hardly superconduct, or don't, got transitions of up to 12 K."}, "notes": ["The mesh of phonons stands for a supercell 11 Å wide. The electrons' smearing of 0.4 eV, with which the phonons were calculated, can hide a weak charge-density wave. For the sums over the Fermi surface, the phonons and their coupling were interpolated onto a much denser mesh.", "With an eighth of the points on the mesh for the Fermi surface, λ comes out within 1%. The full mesh's density of states is within 3% of the converged one. The phonons' own mesh wasn't refined. At q = (0, 0, 0.5) and q = (0.5, 0, 0.5) in the reciprocal axes of the cell that is given, where a distortion would double the primitive cell, the phonons are merely interpolated, so an instability there could be missed.", "A transition temperature of zero means that none was found down to 0.1 K."], "caution": "Some of these results are doubtful; see the notes after them.", "values": {"electron_phonon_coupling_lambda": 0.33, "lambda_by_the_element_that_moves": {"Y": 0.03, "Ni": 0.18, "Ge": 0.12}, "three_lowest_branches_share_of_lambda_percent": 25, "most_strongly_coupled_share_of_the_zone_that_gives_half_of_lambda_percent": 43, "superconducting_temperature_K": 0.0, "superconducting_temperature_at_other_mu_star_K": {"0.10": 0.17, "0.16": 0}, "superconducting_temperature_anisotropic_K": 0.0, "sommerfeld_coefficient_with_phonon_enhancement_mJ_per_K2_per_mol_of_formula_units": 21, "states_of_both_spins_at_fermi_level_per_eV_per_atom": 0.61, "plasma_energy_eV": 3.1, "root_mean_square_fermi_speed_1e6_m_per_s": 0.29, "coupling_weighted_logarithmic_mean_phonon_energy_meV": 16, "coupling_weighted_root_mean_square_phonon_energy_meV": 20, "lambda_times_mean_square_phonon_energy_meV2": 130, "phonon_energy_below_which_half_of_lambda_lies_meV": 18, "highest_phonon_energy_meV": 38}, "structure": {"cell": {"a": 6.751, "c": 3.748}, "sites": [["Y", "1a", 0, 0, 0], ["Ni", "3j", 0.5369, 0.4631, 0], ["Ni", "3k", 0.2056, 0.7944, 0.5], ["Ge", "1c", "1/3", "2/3", 0], ["Ge", "3k", 0.8079, 0.1921, 0.5]], "relaxed_in": "r²SCAN", "starting_structure": "a calculated one from the Alexandria database"}, "ground_state": {"method": "r²SCAN", "program": "dft", "energy_above_hull_meV_per_atom": 7, "magnetic_order": "none"}, "notes_on_the_results": {"notes": ["The density of states is averaged over much less than 0.1 eV, and a mean over that range differs from it."]}, "run_times": {"this_property": ["r²SCAN single point, 2 runs (11 atoms): 12 s (96 k-points) and 50 s (832 k-points) on 4 vCPUs (Intel Xeon).", "r²SCAN relaxation (11 atoms, 360 k-points, 4 steps): 25 s on 16 vCPUs (Intel Xeon).", "r²SCAN DFPT electron–phonon coupling with its ground state, Boltzmann resistivity and Eliashberg equations (11 atoms, 324 k-points, 12-point q-mesh, 6,144-point fine k- and q-mesh): 16 min on 60 vCPUs (Intel Xeon).", "Together these used 16 vCPU-hours."]}}